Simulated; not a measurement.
{"formula": "Mn2IrS4", "space_group": "P4_122", "property": "effective masses", "method": {"name": "r²SCAN without spin–orbit coupling or phonons, as the bare bands' conductivity masses, averaged over each edge's carriers at 300 K", "program": "The DFT code and BoltzTraP2 26.3.1", "known_error": "We have no test on magnets or on bands as narrow as its holes', whose masses depend strongly on the functional, and whose real carriers often hop as small polarons."}, "notes": ["A carrier's mass is the harmonic mean over directions.", "The distance to the next band is the least at one k-point, among the states within 0.1 eV of the edge.", "Spin–orbit coupling on its heavy atoms can change the masses markedly.", "The moments are held in their order, which a real crystal may have lost at 300 K. Another order, even of nearly the same energy, can halve or double a heavy mass.", "The remaining notes are on the crystal's structure and ground state.", "r²SCAN can choose the wrong magnetic order, or give one to a crystal that really has none."], "caution": "Some of these results are doubtful; see the notes after them.", "values": {"electron_mass_mₑ": 1.9, "electron_masses_by_direction_mₑ": {"in the ab plane": 2.2, "along c": 1.6}, "electron_density_of_states_mass_mₑ": 2.3, "effective_density_of_conduction_states_at_300_K_per_cm3": 8.9e+19, "distance_to_the_next_conduction_band_of_its_spin_eV": 0.0, "hole_mass_mₑ": 5.2, "hole_masses_by_direction_mₑ": {"in the ab plane": 6.2, "along c": 4.0}, "hole_density_of_states_mass_mₑ": 8.2, "effective_density_of_valence_states_at_300_K_per_cm3": 5.9e+20, "distance_to_the_next_valence_band_of_its_spin_eV": 0.0}, "structure": {"cell": {"a": 7.18, "c": 9.991}, "sites": [["Mn", "4a", 0, 0.2452, 0], ["Mn", "4c", 0.2583, 0.2583, 0.375], ["Ir", "4b", 0.5, 0.2465, 0], ["S", "8d", 0.0168, 0.2587, 0.7582], ["S", "8d", 0.2589, 0.4725, 0.9867]], "relaxed_in": "r²SCAN", "starting_structure": "a calculated one from the Alexandria database"}, "ground_state": {"method": "r²SCAN", "program": "dft", "energy_above_hull_meV_per_atom": 55, "magnetic_order": "antiferromagnetic", "kind_of_order_is_decided_in_this_method": false}, "notes_on_the_results": {"notes": ["The gap of these bands, 0.28 eV, is well under HSE06's, 0.78, but HSE06 can overstate the gaps of such compounds, so either may be the nearer.", "The real crystal may be a metal, without these band edges.", "The magnetic cell is twice as large as the crystal's primitive cell. That folds the bands, so the next band can be the same one, brought from another wavevector.", "The remaining notes are on the crystal's structure and ground state.", "The magnetic order is undecided, since the lowest states are too close to rank with confidence.", "In its magnetic order, a distortion shifts atoms by up to 0.09 Å, which is averaged out in the structure that is given.", "The ground state's band edges weren't searched for again with spin–orbit coupling, so its gap with that may be too wide.", "Calculated moments can open a gap as narrow as this crystal's in one that is really a metal, as r²SCAN's do in TaSe₂, though a real gap may also be wider."]}, "run_times": {"this_property": ["r²SCAN single point with band energies, 10 runs (56 atoms, 96 k-points, spin-polarised): from 68 s (bands at 2 k-points) to 12 min (bands at 160 k-points) on 16 vCPUs (AMD EPYC), summing to 64 min.", "BoltzTraP2, band interpolation and Boltzmann transport (56 atoms, 24 bands, 312 irreducible k-points): 7 s on 4 vCPUs (AMD EPYC).", "Together these used 17 vCPU-hours."]}}